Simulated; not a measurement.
{"formula": "Ba5Si2N6", "space_group": "C2/m", "property": "relaxed structure and formation energy", "method": {"name": "r²SCAN", "program": "dft", "known_error": "On compounds other than oxides and halides in our tests, it missed measured formation enthalpies by 0.06 eV per atom and volumes by 1.6% on average. Its competing phases and elements may have used any of our builds. Put on one zero, their energies agreed within 0.13 meV per atom in nine of ten, but about one magnetic run in fifty ended in another state."}, "notes": ["A learned potential took the relaxation's first steps, and DFT finished it. No distortion of lower symmetry was looked for, except any that an order of spins or orbitals brings, so the crystal may be unstable against one.", "The hull is built from a list of measured and predicted phases of these elements, in the same method. Most of those were relaxed by a learned potential and then loosely by DFT, which in a few left the potential's cell as it was.", "A label such as Ba1 counts that element's sites, in the structure's order.", "The formation energy is relative to bcc Ba, diamond Si and N₂ molecules.", "The gap in r²SCAN is typically 20 to 30% too narrow, by our tests."], "structure": {"cell": {"a": 6.995, "b": 10.653, "c": 13.645, "beta": 103.31}, "sites": [["Ba", "4g", 0, 0.1904, 0], ["Ba", "4h", 0, 0.2266, 0.5], ["Ba", "4i", 0.0994, 0, 0.6977], ["Ba", "8j", 0.0628, 0.3282, 0.7665], ["Si", "4i", 0.3443, 0, 0.4293], ["Si", "4i", 0.3541, 0, 0.9276], ["N", "4i", 0.379, 0, 0.0618], ["N", "4i", 0.3931, 0, 0.5666], ["N", "8j", 0.2238, 0.135, 0.3717], ["N", "8j", 0.2461, 0.1365, 0.8676]], "relaxed_in": "r²SCAN", "before_relaxation": {"source": "a guess, made by putting other elements into another crystal's structure, and relaxing or resizing it with learned potentials", "space_group": "C2/m", "cell": {"a": 7.003, "b": 10.708, "c": 13.45, "beta": 102.77}, "sites": [["Ba", "4g", 0, 0.1918, 0], ["Ba", "4h", 0, 0.2281, 0.5], ["Ba", "4i", 0.0987, 0, 0.6981], ["Ba", "8j", 0.0599, 0.3285, 0.7653], ["Si", "4i", 0.3424, 0, 0.4309], ["Si", "4i", 0.3539, 0, 0.9281], ["N", "4i", 0.3801, 0, 0.0641], ["N", "4i", 0.3971, 0, 0.5702], ["N", "8j", 0.2216, 0.1336, 0.3735], ["N", "8j", 0.2458, 0.1362, 0.868]]}}, "values": {"formation_energy_eV_per_atom": -1.052, "energy_above_hull_meV_per_atom": 34, "cohesive_energy_eV_per_atom": 4.76, "band_gap_eV": 1.29, "gap_is_direct": false, "least_direct_gap_eV": 1.43, "density_g_per_cm3": 5.55, "volume_Å3_per_atom": 19.03, "magnetic_order": "none", "dimensions_of_bonding": 3, "is_polar": false, "nearest_neighbours_Å": {"Si–N": 1.75, "Ba–N": 2.63}, "neighbours": {"Ba1": "6 N (2 at 2.83, 2 at 2.89 and 2 at 3.29 Å) [2 more N at 3.55 Å]", "Ba2": "8 N (4 at 2.72 to 2.78, 2 at 3.19 and 2 at 3.61 Å), 2 Si at 3.18 Å and 4 Ba (2 at 3.53 and 2 at 3.57 Å)", "Ba3": "5 N (2 at 2.66, 2 at 2.73 and 1 at 3.02 Å)", "Ba4": "6 N at 2.63 to 3.27 Å", "Si1": "4 N (2 at 1.76 and 2 at 1.83 Å) [SiN₄ tetrahedron, angles 91 to 115°]", "Si2": "4 N (2 at 1.75, 1 at 1.80 and 1 at 1.84 Å) and 1 Si at 2.49 Å [SiN₄ tetrahedron, angles 94 to 114°]", "N1": "2 Si at 1.80 and 1.84 Å (86° apart) and 4 Ba (2 at 2.93 and 2 at 3.29 Å)", "N2": "2 Si at 1.83 Å (89° apart) and 7 Ba at 3.02 to 3.61 Å", "N3": "1 Si at 1.76 Å and 5 Ba (4 at 2.66 to 2.78 and 1 at 3.17 Å)", "N4": "1 Si at 1.75 Å and 5 Ba at 2.63 to 2.89 Å"}, "lowest_mixture_of_other_formulas": [{"formula": "BaSiN2", "space_group": "Cmce", "share_of_atoms": 0.615, "formation_energy_eV_per_atom": -1.372, "structure_is_from": "the Materials Project"}, {"formula": "Ba12N7", "space_group": "P2/m", "share_of_atoms": 0.344, "formation_energy_eV_per_atom": -0.624, "structure_is_from": "our own calculations"}, {"formula": "BaN2", "space_group": "C2/c", "share_of_atoms": 0.041, "formation_energy_eV_per_atom": -0.68, "structure_is_from": "the Materials Project"}], "energy_above_that_mixture_meV_per_atom": 34}, "measured": ["Measured on Ba5Si2N6 (P212121): volume 18.66 Å³/atom (diffraction)."], "notes_on_the_results": {"notes": ["Through its 5 to 8 N, each Ba shares faces with 0 to 4 Ba and 0 to 2 Si, edges with 6 to 8 Ba and 2 Si, and corners with 6 to 14 Ba and 2 to 4 Si. Through its 4 N, Si1 shares faces with 2 Ba, edges with 5 Ba and 1 Si, and corners with 8 Ba. Through its 4 N, Si2 shares edges with 5 Ba and 1 Si, and corners with 8 Ba.", "Another structure of this formula, a measured one (COD 1005021) in space group P2_12_12_1, lies 33 meV per atom below the crystal. That structure has a formation energy of −1.086 eV per atom and 18.9 Å³ per atom, and is listed with 52 atoms in its primitive cell. On its own mesh of k-points, that structure's gap is 1.9 eV in r²SCAN.", "The relaxed crystal is itself among the listed phases, one built by analogy with a form of Ca₅Si₂N₆.", "No moments survive from a start with parallel spins.", "The band gap is indirect, from Γ to the zone-boundary point k = (0, 1, 0). The least direct gap lies at the zone-boundary point k = (0, 1, 0). Here k is in the reciprocal axes of the conventional cell."]}, "run_times": {"relaxation_and_ground_state": ["The learned potential PET-MAD, first guess at the structure, which DFT may not use (26 atoms): 14 s on 4 vCPUs (AMD EPYC).", "r²SCAN single point, 2 runs (26 atoms): 13 s (24 k-points, spin-polarised) and 13 s (108 k-points) on 16 vCPUs (AMD EPYC).", "r²SCAN relaxation (26 atoms, 24 k-points, 6 steps): 12 s on 16 vCPUs (AMD EPYC).", "r²SCAN single point with band energies, 3 runs (26 atoms, 24 k-points): from 9 s (bands at 10 k-points) to 12 s (bands at 30 k-points) on 16 vCPUs (AMD EPYC), summing to 33 s.", "Together these used 20 vCPU-minutes."]}}